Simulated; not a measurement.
{"formula": "AcPt2Pb", "space_group": "Pmma", "property": "plasma frequency and Fermi velocity", "method": {"name": "r²SCAN", "program": "The DFT code and BoltzTraP2 26.3.1", "known_error": "In our tests on 28 metals, its plasma frequencies missed the measured ones by 13% in the median and were mostly too high, most of all in the magnets Fe and FeSn, at 1.7 and 2.6 times the measured."}, "notes": ["BoltzTraP2 interpolated the bands from 3213 irreducible k-points. The sums over the Fermi surface are at 300 K, without spin–orbit coupling. The plasma frequency is Drude's, unscreened. All electrons are taken to have one mean free path λ, which isn't calculated. Correlations that make electrons heavier are left out."], "structure": {"cell": {"a": 5.951, "b": 4.325, "c": 7.661}, "sites": [["Ac", "2e", 0.25, 0, 0.2419], ["Pt", "2b", 0, 0.5, 0], ["Pt", "2e", 0.25, 0, 0.8454], ["Pb", "2f", 0.25, 0.5, 0.6274]], "relaxed_in": "r²SCAN", "starting_structure": "a calculated one from the Alexandria database"}, "values": {"plasma_frequency_eV": 3.97, "rms_fermi_velocity_1e5_m_per_s": 6.44, "resistivity_times_mean_free_path_1e-16_ohm_m2": 21.6, "lowest_plasma_frequency_eV": 2.59, "highest_plasma_frequency_eV": 4.89, "resistivity_times_mean_free_path_along_best_axis_1e-16_ohm_m2": 15.5, "resistivity_times_mean_free_path_along_worst_axis_1e-16_ohm_m2": 41.8}, "ground_state": {"method": "r²SCAN", "program": "dft", "energy_above_hull_meV_per_atom": 0, "magnetic_order": "none"}, "notes_on_the_results": {"notes": ["The plasma frequency is 4.89 eV along b, 4.08 along a and 2.59 along c, with a root mean square of 3.97. On their own k-mesh, these sums have 0.36 states per eV and atom at the Fermi level.", "The resistivity times λ is 15.5 × 10⁻¹⁶ Ω m² along b, 19.9 along a and 41.8 along c, with a harmonic mean of 21.6."]}, "run_times": {"this_property": ["r²SCAN single point with band energies (8 atoms, 224 k-points, bands at 75 k-points): 17 s on 4 vCPUs (AMD EPYC).", "r²SCAN single point with band energies, 10 runs (8 atoms, 224 k-points): from 12 s (bands at 320 k-points) to 1.9 min (bands at 1,071 k-points) on 16 vCPUs, summing to 9.1 min.", "BoltzTraP2, band interpolation and Boltzmann transport, 4 runs (8 atoms, 5 bands): from 6 s (75 irreducible k-points) to 15 s (1,200 irreducible k-points) on 4 vCPUs (AMD EPYC), summing to 35 s.", "BoltzTraP2, band interpolation and Boltzmann transport (8 atoms, 5 bands, 3,213 irreducible k-points): 32 s on 32 vCPUs (AMD EPYC).", "Together these used 2.8 vCPU-hours."]}}